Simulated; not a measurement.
{"formula": "KNpO2(CO3)", "space_group": "P6_3/mmc", "property": "magnetic ground state among collinear orders", "method": {"name": "r²SCAN", "program": "dft", "known_error": "On compounds of Ce, Yb and the actinides in our tests, it told rightly whether a magnet has a net moment or is an antiferromagnet in 29 of 41, and gave moments to 30 of 43 that have no magnetic order."}, "notes": ["The moments are spins alone, and a site's is that within a sphere whose radius is about 0.4 of its atom's shortest bond.", "A label such as O1 counts that element's sites, in the structure's order.", "The values with spin–orbit coupling rest on a further run, with no atom moved and the spins started along c. All the others leave it out. A small change in an actinide's spin doesn't show that the coupling matters little.", "A partly filled 5f shell has several states in r²SCAN, and a calculation can end in one that is up to 0.1 eV per atom above the lowest, with another gap and another ranking of the magnetic orders.", "The moments on neptunium are the spins alone, without the orbital moment, which opposes the spin and is usually as large or larger. The real moments on neptunium, and their order, may be quite different, or they may vanish.", "r²SCAN puts the filled 5f levels of neptunium too high and the empty ones too low, so the real gap may be much wider than r²SCAN's, as it was by 1.5 to 2 eV in our tests of three dioxides.", "The nearest spins form triangles, whose three spins can't all be opposed. So a non-collinear order, which this search leaves out, may be lower."], "caution": "Some of these results are doubtful; see the notes after them.", "values": {"magnetic_order": "antiferromagnetic", "kind_of_order_is_decided_in_this_method": false, "net_moment_μB_per_formula_unit": 0.0, "site_moments_μB": {"Np": [1.54, -1.54], "O1": [0.08, -0.08]}, "with_spin_orbit": {"sizes_of_spin_moments_μB": {"Np": 1.48}}, "without_it_on_the_same_k_points": {"sizes_of_spin_moments_μB": {"Np": 1.54}}, "list_of_orders_from_another_structure_or_filling": [{"order": "the ground state's order (spins opposed in 2/3 of the Np–Np pairs at 5.10 Å and half at 5.82 Å)", "energy_meV_per_magnetic_atom": -388}, {"order": "spins opposed in 2/3 of the Np–Np pairs at 5.10 Å and 2/3 at 5.82 Å", "energy_meV_per_magnetic_atom": -388}, {"order": "spins opposed in 2/3 of the Np–Np pairs at 5.10 Å and 1/3 at 5.82 Å", "energy_meV_per_magnetic_atom": -388}, {"order": "spins opposed in none of the Np–Np pairs at 5.10 Å and all at 5.82 Å", "energy_meV_per_magnetic_atom": -0.1}, {"order": "parallel spins", "energy_meV_per_magnetic_atom": 0}]}, "structure": {"cell": {"a": 5.112, "c": 10.027}, "sites": [["K", "2a", 0, 0, 0], ["Np", "2c", "1/3", "2/3", 0.25], ["C", "2d", "1/3", "2/3", 0.75], ["O", "4f", "1/3", "2/3", 0.069], ["O", "6h", 0.8117, 0.6234, 0.25]], "relaxed_in": "r²SCAN", "starting_structure": "a calculated one, made by putting other elements into a structure from the Materials Project or the Crystallography Open Database and relaxing it with the learned potential PET-OMat"}, "ground_state": {"method": "r²SCAN", "program": "dft", "energy_above_hull_meV_per_atom": 0}, "notes_on_the_results": {"notes": ["By their coarse meshes of k-points, the list's energies can be several meV off.", "The magnetic order is undecided, since the lowest states are too close to rank with confidence. One of them has a net moment of 2.0 μB per formula unit, and the values are for another. Spins are opposed in 2/3 of the Np–Np pairs at 5.11 Å and in half at 5.82 Å.", "This is the lowest state found from 14 collinear starts. The list's distances and energies, per Np, are from rougher runs with fewer k-points, on the structure to which parallel spins first relaxed. With the two compared states relaxed and with the full k-points, this state lies 0.4 meV per Np below parallel spins. The gap depends on the order: in r²SCAN and on the same k-points, another state, with a net moment of 2.0 μB per formula unit, has a gap that is 0.12 eV narrower. The list leaves out further states, from −0.1 up. In the list, the states at −0.1 and 0 are metals.", "Parallel spins gain 410 meV per Np on leaving the crystal's symmetry, under which the electrons share a degenerate level's orbitals equally. That comes from filling some of those orbitals rather than others, together with the distortion, and mostly from the filling if the atoms hardly move. The comparison of the orders allows for it.", "Spin–orbit coupling, which the search of orders leaves out, splits an f shell's levels by itself, so the real crystal may gain nothing by distorting.", "In its magnetic order, a distortion strains the crystal by up to 0.3% and shifts atoms by up to 0.03 Å, which is averaged out in the structure that is given.", "The list is from before parallel spins gained 410 meV per Np, so its differences hold much of that gain, and aren't couplings of the spins."]}}